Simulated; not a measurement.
{"molecule": "GeCl(NMe2)", "what": "The cross section and rate for the ionisation of chloro(dimethylamido)germanium by electrons, with its polarisability, in the gas", "formula": "C2H6ClGeN", "ligands": {"NMe2": "dimethylamido"}, "about": "Each species is calculated as one molecule in vacuum, in its lowest form found. Molecules are chosen to fill series, and some have never been made.", "series": ["The ions of MCl(NMe2), in the gas", "The ions of Ge(NMe2)X, in the gas", "The ions of GeClX, in the gas", "The ions of GeClₙ(NMe2), in the gas", "The ions of GeCl₂₋ₙ(NMe2)ₙ, in the gas", "The ions of GeCl(NMe2)ₙ, in the gas"], "method": {"structure": "The lowest form found of the neutral, a singlet, from starts that the learned potential OrbMol-v2 proposed. It was relaxed in ωB97X-D3(BJ), in PySCF.", "cross_section": "The binary-encounter-Bethe (BEB) model of Kim and Rudd (Phys. Rev. A 50, 3954), a formula with no fitted constant, on the binding and kinetic energies of Hartree–Fock orbitals from PySCF 2.15.1. Those are in def2-TZVP. The level with the largest share (98%) of the orbital that ωB97X-D3(BJ)'s ion lacks is moved to ωB97M-V's vertical ionisation energy, as is any that lies above that, and the others keep Hartree–Fock's energies, which are often too deep. The rates depend strongly on those levels, so they're rougher than the peak. It's the total over all the ions that a collision gives, but leaves out excitation followed by autoionisation. Orbitals of like energies are listed together. Atoms beyond Ne have that basis uncontracted, and SBKJC core potentials, after Huo and Kim (Chem. Phys. Lett. 319, 576). Ionisation from those cores is left out.", "on_G₀W₀'s_levels": "The same sum, on ωB97X-D3(BJ)'s orbitals in that basis, with their binding energies from PySCF's G₀W₀ (density-fitted, by analytic continuation), and with no level moved. Each estimates a band of the photoelectron spectrum, without spin–orbit coupling, though beyond about 20 eV a real band often breaks up into satellites. Levels that DFT puts deeper than 40 eV only keep DFT's energies, and are marked so. A level's make-up is Löwdin's, in the free atoms' orbitals.", "dipole_and_polarisability": "ωB97M-V without its VV10 term, in PySCF, with all electrons in x2c-TZVPPall and diffuse functions. The polarisability is the electronic part alone, from the dipole in small static fields."}, "checks_against_measurements": ["On 13 measured peak cross sections of main-group molecules (etchants, CO2 and halides of Si, Ga, Ge and Sn), BEB on Hartree–Fock's levels is off by a mean of 1.54 Å² (20.6%), and it misses the limits that were set beforehand (20% in values, 50% in their differences, and 85% of those with the right sign). Its mean signed error is -9.8%, and its largest is 3.71 Å². Its differences between related molecules are 38% off, and 10 of the 11 that are clearly not zero have the right sign. On those 13, BEB on G₀W₀'s levels is off by 22.7%, and misses the limits too. On 7 more (alcohols, oxides of nitrogen and C2H2), which are too few to judge, the two are off by 12.5% and 20.6%, or 16.1% and 19.5% with a rough value for SiMe4.", "The rates, and the cross sections away from the peak, aren't checked.", "On 240 measured photoelectron bands up to 20 eV, of 50 small closed-shell molecules with no metal (matched in order), G₀W₀ is off by a mean of 0.24 eV (1.6%) and at most 1.0 eV, which passes the limit of 3% that was set beforehand. On 58 measured first bands of closed shells, many with heavy atoms, G₀W₀ is off by a mean of 0.15 eV (1.3%) and at most 0.5 eV, which passes the limit of 3% that was set beforehand. Radicals' aren't checked.", "On 16 measured polarisabilities (of hydrides, halides, three metallocenes and OsO4), ωB97M-V is off by a mean of 0.31 Å³ (3.6%), which passes the limit of 6% that was set beforehand, as do its trends. It had no case like this one, so this counts as unchecked."], "vertical_ionisation_energy_eV": {"ωB97M-V": 8.95, "PBE0-D3(BJ)": 8.84, "r²SCAN-D4": 8.78, "B2GP-PLYP-D3(BJ)": 9.02, "CCSD(T)": 9.11}, "Hartree–Fock_orbitals_[binding_eV,kinetic_eV,electrons]": [[9.9, 20.3, 2], [10.0, 37.6, 2, "moved to the ionisation energy"], [12.2, 22.6, 4], [13.2, 31.7, 2], [14.4, 33.3, 2], [15.0, 27.7, 2], [16.0, 21.6, 2], [16.8, 33.9, 2], [17.2, 26.2, 2], [18.9, 26.8, 2], [23.5, 36.3, 2], [26.2, 37.1, 2], [28.8, 14.3, 2], [32.9, 46.1, 2], [306.3, 435.9, 4], [423.6, 601.9, 2]], "BEB_cross_section_Å²": {"10 eV": 0.182, "12 eV": 0.854, "15 eV": 2.46, "20 eV": 5.64, "30 eV": 10.1, "50 eV": 13.7, "70 eV": 14.3, "100 eV": 13.7, "200 eV": 10.6, "500 eV": 6.11, "1000 eV": 3.67}, "its_peak": {"eV": 70, "Å²": 14.3}, "BEB_rate_coefficient_for_Maxwellian_electrons_m³_per_s": {"kT = 2 eV": {"value": 4.6e-16, "with_the_methods'_highest_and_lowest_ionisation_energies": [4.4e-16, 4.9e-16]}, "kT = 3 eV": {"value": 3.4e-15, "with_the_methods'_highest_and_lowest_ionisation_energies": [3.4e-15, 3.6e-15]}, "kT = 5 eV": {"value": 2.1e-14, "with_the_methods'_highest_and_lowest_ionisation_energies": [2.1e-14, 2.1e-14]}, "kT = 10 eV": {"value": 1e-13, "with_the_methods'_highest_and_lowest_ionisation_energies": [1e-13, 1e-13]}}, "on_G₀W₀'s_levels": {"G₀W₀_levels_[binding_eV,kinetic_eV,electrons,make-up]": [[9.3, 37.9, 2, "61% N 2p"], [9.7, 22.5, 2, "29% Ge 4s, 29% Ge 4p"], [11.4, 22.6, 4, "87% Cl 3p"], [12.4, 32.5, 2, "33% Cl 3p, 23% N 2p"], [13.6, 33.5, 2, "51% C 2p, 32% H 1s"], [14.3, 28.3, 2, "59% C 2p, 38% H 1s"], [15.0, 22.0, 2, "33% C 2p, 20% Cl 3p"], [15.6, 34.9, 2, "45% C 2p, 29% N 2p"], [16.0, 26.5, 2, "51% C 2p, 24% H 1s"], [17.3, 27.0, 2, "25% N 2p, 25% C 2p"], [20.9, 36.5, 2, "26% H 1s, 23% C 2s"], [23.3, 38.2, 2, "47% C 2s, 31% H 1s"], [24.2, 14.4, 2, "84% Cl 3s"], [28.0, 46.7, 2, "45% N 2s, 24% C 2s"], [280.3, 435.5, 4, "99% C 1s", "DFT's"], [392.5, 601.4, 2, "100% N 1s", "DFT's"]], "BEB_cross_section_Å²": {"10 eV": 0.15, "12 eV": 0.933, "15 eV": 2.82, "20 eV": 6.45, "30 eV": 11.4, "50 eV": 15.1, "70 eV": 15.6, "100 eV": 14.9, "200 eV": 11.5, "500 eV": 6.57, "1000 eV": 3.94}, "its_peak": {"eV": 68, "Å²": 15.6}, "BEB_rate_coefficient_for_Maxwellian_electrons_m³_per_s": {"kT = 2 eV": 5e-16, "kT = 3 eV": 3.8e-15, "kT = 5 eV": 2.4e-14, "kT = 10 eV": 1.2e-13}, "agreement": "Its first level, at 9.29 eV, is 4% above ωB97M-V's vertical ionisation energy. Its peak is 10% above that on Hartree–Fock's levels, and its rate at kT = 3 eV is 11% above theirs."}, "in_ωB97M-V": {"dipole_moment_D": 3.11, "mean_polarisability_Å³": 12.3}, "atoms_in_ωB97X-D3(BJ)_Å": "Ge 0.000 0.000 0.000; Cl 0.276 1.219 -1.820; C 1.863 -1.682 1.209; N 1.638 -0.771 0.098; C 2.796 -0.633 -0.764; H 2.688 -1.334 1.842; H 0.965 -1.757 1.830; H 2.112 -2.687 0.848; H 2.582 0.052 -1.582; H 3.080 -1.606 -1.184; H 3.652 -0.249 -0.196", "run_times": ["ωB97X-D3(BJ) relaxations of a neutral species, with its vibrations, and its single points in four functionals and with spin–orbit coupling, and its ions at that structure, its Hartree–Fock orbitals and its dipole in small fields, in PySCF (11 atoms): 799 s on 4 vCPUs (AMD EPYC).", "ωB97X-D3(BJ) single points of a neutral and its cation, with the neutral's Hartree–Fock orbitals and G0W0 levels, in PySCF (11 atoms): 120 s on 4 vCPUs (Intel Xeon)."]}